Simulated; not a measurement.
{"molecule": "ZrF3Cl", "what": "How chlorotrifluorozirconium ionises, takes up an electron and breaks into ions, in the gas", "formula": "ClF3Zr", "about": "Each species is calculated as one molecule in vacuum, in its lowest form found. Molecules are chosen to fill series, and some have never been made.", "series": ["The ions of MF3Cl, in the gas", "The ions of ZrClX3, in the gas", "The ions of ZrF3X, in the gas", "The ions of ZrFₙCl, in the gas", "The ions of ZrF₄₋ₙClₙ, in the gas", "Ions by the loss of F from MF3Cl, in the gas", "Ions by the loss of X from ZrClX3, in the gas", "Ions by the loss of F from ZrF3X, in the gas", "Ions by the loss of F from ZrFₙCl, in the gas", "Ions by the loss of F from ZrF₄₋ₙClₙ, in the gas", "Ions by the loss of Cl from MF3Cl, in the gas", "Ions by the loss of Cl from ZrClX3, in the gas", "Ions by the loss of X from ZrF3X, in the gas", "Ions by the loss of Cl from ZrFₙCl, in the gas", "Ions by the loss of Cl from ZrF₄₋ₙClₙ, in the gas"], "method": {"program": "PySCF 2.15.1, with density fitting. Our own code converges most of its orbitals, by direct minimisation, moves the atoms, and does some of its sums in a faster order.", "structures": "Relaxed in ωB97X-D3(BJ) and def2-TZVP (def2-SVP on C and H past 12 atoms), with core potentials beyond Kr, and with diffuse s and p functions for an anion. Differences of its forces gave the harmonic vibrations. Hirshfeld's charges and spins rest on spherical, spin-restricted Hartree–Fock atoms in their ground configurations, with fractional fillings.", "search": "A neutral's shapes, conformers and spins were searched with the learned potential OrbMol-v2, and then with DFT. Each ion was relaxed in its likely spins, first in def2-SVP, from the neutral's structure, from forms that the potential proposed and, with up to 8 atoms, from stretched and bent ones. It's the lowest form that any start reached, even if its bonds changed. Other isomers weren't searched for, and may lie lower.", "energies": "Differences of single points on those structures, with all electrons and scalar relativity (X2C), in x2c-TZVPPall with diffuse s, p and d functions (on H, x2c-TZVPall with a diffuse s). Each electronic state is the lowest found in ωB97X-D3(BJ), and the other methods start from it. Open shells are unrestricted, and so is a singlet where that was found to lower it. The main method is ωB97M-V, whose VV10 term is added after convergence, and B2GP-PLYP is a double hybrid. Each species has the spin that is lowest in ωB97M-V, unless all three other functionals put another lower. PBE0, and r²SCAN more so, tend to spread a hole or an extra electron too widely, which makes such ions too stable. An anion counts only if it holds its electron, in ωB97M-V and at its own structure, since the energy of one that doesn't depends on the basis.", "CCSD(T)": "On BHandHLYP's determinant of the same state, in x2c-QZVPPall with diffuse s to f functions (on H, x2c-TZVPPall with diffuse s and p). The empty orbitals are cut to the natural ones with fillings over about 10⁻⁴, and MP2 adds the rest. The valence is correlated, with the outer core of groups 1 to 12 and the filled d shell of groups 13 and 14. It isn't extrapolated to a complete basis.", "shared_terms": "Every method's value includes the same spin–orbit shift, from two-component X2C with Boettger's screening, in a split-valence basis, with 30% exact and 70% non-collinear Slater exchange, whose spin part is scaled where a transition metal's spin would otherwise change. In tests that scaling itself lowered a state by up to 0.14 eV (2% of an ionisation energy), and which states had it isn't recorded. The shift can also miss much of a degenerate level's lowering, which matters most in small radicals of heavy metals. Adiabatic values and thresholds are for 0 K, with the same unscaled zero-point energies. Vertical ones have none. An affinity is positive where the anion lies below the neutral.", "neutrals_whose_search_was_refined_in_PBE0-D3(BJ)_in_dft": ["ZrF3Cl", "ZrF2Cl", "ZrF3"]}, "checks_against_measurements": ["On 24 measured vertical ionisation energies of transition metals' compounds (d⁰ and d¹⁰ halides and oxides, metallocenes and two carbonyls), ωB97M-V is off by a mean of 0.22 eV (2.3%), which passes the limit of 5% that was set beforehand, as do its trends. Its mean signed error is -0.7%, and its largest is 0.64 eV. Its differences between related molecules are 32% off, and 27 of the 30 that are clearly not zero have the right sign. The other methods' mean errors are PBE0-D3(BJ) 3.5% on 24, r²SCAN-D4 4.2% on 24, B2GP-PLYP-D3(BJ) 4.2% on 24, CCSD(T) 1.6% on 16.", "On 23 measured adiabatic ionisation energies of transition metals' compounds (small oxides, carbonyls, Cp compounds and three monofluorides), ωB97M-V is off by a mean of 0.22 eV (2.9%), which passes the limit of 5% that was set beforehand, as do its trends. It had no case like this one, so this counts as unchecked.", "On 36 measured adiabatic electron affinities of transition metals' compounds (mostly oxides and carbonyls, with only two halides), ωB97M-V is off by a mean of 0.20 eV (9.8%), which passes the limit of 12% that was set beforehand, as do its trends. It had no case like this one, so this counts as unchecked.", "On 14 measured vertical detachment energies (two thirds of them of metal halides' closed-shell anions), ωB97M-V is off by a mean of 0.13 eV (2.7%), but that is too few to judge. It gave no value for 1 more. Its mean signed error is -2.0%, and its largest is 0.22 eV. Its differences between related molecules are 17% off, and 5 of the 5 that are clearly not zero have the right sign. The other methods' mean errors are PBE0-D3(BJ) 11.1% on 14, r²SCAN-D4 15.0% on 14, B2GP-PLYP-D3(BJ) 5.4% on 14, CCSD(T) 1.2% on 14.", "On 16 measured thresholds of dissociative ionisation (of halomethanes, three hydrides and three carbonyls), ωB97M-V is off by a mean of 0.25 eV (2.1%), which passes the limit of 3% that was set beforehand, as do its trends. It had no case like this one, so this counts as unchecked.", "Vertical affinities and the other thresholds have no check of their own."], "check_of_the_search": "120 of these molecules, of up to 25 atoms, were drawn at random and calculated again from other starts, with twice the search. Of 63 main-group ones, 59 kept their ionisation energies and adiabatic affinity within 0.05 eV (about 0.5% of an ionisation energy), and in 1 a value changed by over 0.2 eV or only one search found the ion. Of 57 with a transition metal, 54 kept their ionisation energies and adiabatic affinity within 0.05 eV (about 0.5% of an ionisation energy), and in none a value changed by over 0.2 eV or only one search found the ion.", "check_in_a_second_code": "Psi4 1.11 repeated ωB97M-V's single points for 56 small molecules drawn at random, from its own first guess and with no search for the electronic state. Of 99 adiabatic ionisation energies and affinities, 88 agree within 0.02 eV (about 0.2% of an ionisation energy, or 1% of an affinity), and 9 differ by over 0.1 eV. In 8 of those Psi4's total energies are the higher, as they would be if it stopped in a higher state. The median difference is 0.3 meV. ", "ionisation": {"vertical_ionisation_energy": {"eV": {"ωB97M-V": 12.55, "PBE0-D3(BJ)": 12.47, "r²SCAN-D4": 12.36, "B2GP-PLYP-D3(BJ)": 12.51, "CCSD(T)": 12.57}, "agreement": "They agree on its sign, and span 0.21 eV (2% of ωB97M-V's).", "of_which_eV": {"spin–orbit": -0.04}}, "adiabatic_ionisation_energy": {"eV": {"ωB97M-V": 11.86, "PBE0-D3(BJ)": 11.84, "r²SCAN-D4": 11.85, "B2GP-PLYP-D3(BJ)": 11.85, "CCSD(T)": 11.89}, "agreement": "They agree on its sign, and span 0.05 eV (0% of ωB97M-V's).", "of_which_eV": {"zero-point": -0.01, "spin–orbit": -0.04}}, "the_ion's_relaxation_from_the_neutral's_structure_in_ωB97M-V_eV": -0.68, "the_orbital_that_is_emptied_in_ωB97M-V": {"percent_on": {"Cl 3p": 91, "Zr 4d": 4}, "rms_radius_Å": 1.3, "without_that_electron_it_is_a": "doublet"}}, "attachment": {"adiabatic_electron_affinity": {"eV": {"ωB97M-V": 0.87, "PBE0-D3(BJ)": 0.85, "r²SCAN-D4": 0.85, "B2GP-PLYP-D3(BJ)": 0.84, "CCSD(T)": 0.85}, "agreement": "They agree on its sign, and span 0.03 eV (3% of ωB97M-V's).", "of_which_eV": {"zero-point": 0.04, "spin–orbit": 0.0}}, "anion's_vertical_detachment_energy": {"eV": {"ωB97M-V": 2.03, "PBE0-D3(BJ)": 2.06, "r²SCAN-D4": 1.99, "B2GP-PLYP-D3(BJ)": 2.0, "CCSD(T)": 2.03}, "agreement": "They agree on its sign, and span 0.07 eV (3% of ωB97M-V's).", "of_which_eV": {"spin–orbit": 0.0}}, "the_extra_electron's_orbital_in_the_relaxed_anion_in_ωB97M-V": {"percent_on": {"Zr 4d": 62, "Zr 5s": 26, "F 2p": 5, "beyond the free atoms' filled and partly filled shells": 4}, "rms_radius_Å": 1.7, "without_that_electron_it_is_a": "singlet"}, "notes": ["At the neutral's structure, ZrF3Cl⁻ isn't bound in these calculations, so no vertical affinity is given."]}, "breaking": {"a_threshold_is": "The least energy that an electron has to bring, for two parts at rest in their lowest forms. An ion can appear later than that, since no barrier or rate of breaking is calculated, and attachment happens only at the molecule's resonances, which aren't calculated either. A negative threshold means that the step gives out energy. To break a bond into neutrals or an ion pair, an electron usually has to excite the molecule first, which can take several eV more than the energy given. Only the breaks that are listed were calculated, and another, such as one within a ligand or the loss of H2 or HX, may need less.", "breaks": [{"parts": [{"species": "ZrF2Cl", "name": "chlorodifluorozirconium", "spins": {"ZrF2Cl": "doublet", "ZrF2Cl⁺": "singlet", "ZrF2Cl⁻": "singlet"}, "in_ωB97M-V_eV": {"adiabatic ionisation energy": 7.91, "adiabatic electron affinity": 1.15}}, {"species": "F", "name": "fluorine atom", "spins": {"F": "doublet", "F⁺": "triplet", "F⁻": "singlet"}, "in_ωB97M-V_eV": {"adiabatic ionisation energy": 17.43, "adiabatic electron affinity": 3.34}}], "thresholds": [{"bond dissociation energy at 0 K": "ZrF3Cl → ZrF2Cl + F", "eV": {"ωB97M-V": 6.62, "PBE0-D3(BJ)": 6.5, "r²SCAN-D4": 6.65, "B2GP-PLYP-D3(BJ)": 6.63, "CCSD(T)": 6.67}, "agreement": "They agree on its sign, and span 0.17 eV (3% of ωB97M-V's).", "of_which_eV": {"zero-point": -0.07, "spin–orbit": 0.0}}, {"dissociative ionisation": "e⁻ + ZrF3Cl → ZrF2Cl⁺ + F + 2 e⁻", "eV": {"ωB97M-V": 14.53, "PBE0-D3(BJ)": 14.4, "r²SCAN-D4": 14.49, "B2GP-PLYP-D3(BJ)": 14.56, "CCSD(T)": 14.61}, "agreement": "They agree on its sign, and span 0.21 eV (1% of ωB97M-V's).", "of_which_eV": {"zero-point": -0.05, "spin–orbit": 0.0}, "dissociation_energy_of_ZrF3Cl⁺_into_these_in_ωB97M-V_eV": 2.67}, {"dissociative ionisation": "e⁻ + ZrF3Cl → ZrF2Cl + F⁺ + 2 e⁻", "eV": {"ωB97M-V": 24.05, "PBE0-D3(BJ)": 23.93, "r²SCAN-D4": 24.17, "B2GP-PLYP-D3(BJ)": 24.0, "CCSD(T)": 23.99}, "agreement": "They agree on its sign, and span 0.24 eV (1% of ωB97M-V's).", "of_which_eV": {"zero-point": -0.07, "spin–orbit": 0.0}, "dissociation_energy_of_ZrF3Cl⁺_into_these_in_ωB97M-V_eV": 12.19}, {"dissociative attachment": "e⁻ + ZrF3Cl → ZrF2Cl⁻ + F", "eV": {"ωB97M-V": 5.47, "PBE0-D3(BJ)": 5.49, "r²SCAN-D4": 5.71, "B2GP-PLYP-D3(BJ)": 5.5, "CCSD(T)": 5.42}, "agreement": "They agree on its sign, and span 0.29 eV (5% of ωB97M-V's).", "of_which_eV": {"zero-point": -0.09, "spin–orbit": 0.0}, "dissociation_energy_of_ZrF3Cl⁻_into_these_in_ωB97M-V_eV": 6.35}, {"dissociative attachment": "e⁻ + ZrF3Cl → ZrF2Cl + F⁻", "eV": {"ωB97M-V": 3.29, "PBE0-D3(BJ)": 3.28, "r²SCAN-D4": 3.36, "B2GP-PLYP-D3(BJ)": 3.28, "CCSD(T)": 3.32}, "agreement": "They agree on its sign, and span 0.08 eV (2% of ωB97M-V's).", "of_which_eV": {"zero-point": -0.07, "spin–orbit": 0.0}, "dissociation_energy_of_ZrF3Cl⁻_into_these_in_ωB97M-V_eV": 4.16}, {"ion pair": "e⁻ + ZrF3Cl → ZrF2Cl⁺ + F⁻ + e⁻", "eV": {"ωB97M-V": 11.2, "PBE0-D3(BJ)": 11.18, "r²SCAN-D4": 11.2, "B2GP-PLYP-D3(BJ)": 11.21, "CCSD(T)": 11.27}, "agreement": "They agree on its sign, and span 0.09 eV (1% of ωB97M-V's).", "of_which_eV": {"zero-point": -0.05, "spin–orbit": 0.0}}]}, {"parts": [{"species": "ZrF3", "name": "zirconium trifluoride", "spins": {"ZrF3": "doublet", "ZrF3⁺": "singlet", "ZrF3⁻": "singlet"}, "in_ωB97M-V_eV": {"adiabatic ionisation energy": 7.88, "adiabatic electron affinity": 1.01}}, {"species": "Cl", "name": "chlorine atom", "spins": {"Cl": "doublet", "Cl⁺": "triplet", "Cl⁻": "singlet"}, "in_ωB97M-V_eV": {"adiabatic ionisation energy": 12.99, "adiabatic electron affinity": 3.59}}], "thresholds": [{"bond dissociation energy at 0 K": "ZrF3Cl → ZrF3 + Cl", "eV": {"ωB97M-V": 5.09, "PBE0-D3(BJ)": 5.04, "r²SCAN-D4": 5.12, "B2GP-PLYP-D3(BJ)": 5.1, "CCSD(T)": 5.08}, "agreement": "They agree on its sign, and span 0.08 eV (2% of ωB97M-V's).", "of_which_eV": {"zero-point": -0.06, "spin–orbit": -0.04}}, {"dissociative ionisation": "e⁻ + ZrF3Cl → ZrF3⁺ + Cl + 2 e⁻", "eV": {"ωB97M-V": 12.97, "PBE0-D3(BJ)": 12.96, "r²SCAN-D4": 12.97, "B2GP-PLYP-D3(BJ)": 13.03, "CCSD(T)": 13.02}, "agreement": "They agree on its sign, and span 0.07 eV (1% of ωB97M-V's).", "of_which_eV": {"zero-point": -0.03, "spin–orbit": -0.04}, "dissociation_energy_of_ZrF3Cl⁺_into_these_in_ωB97M-V_eV": 1.11}, {"dissociative ionisation": "e⁻ + ZrF3Cl → ZrF3 + Cl⁺ + 2 e⁻", "eV": {"ωB97M-V": 18.07, "PBE0-D3(BJ)": 18.01, "r²SCAN-D4": 18.15, "B2GP-PLYP-D3(BJ)": 17.98, "CCSD(T)": 17.98}, "agreement": "They agree on its sign, and span 0.17 eV (1% of ωB97M-V's).", "of_which_eV": {"zero-point": -0.06, "spin–orbit": -0.01}, "dissociation_energy_of_ZrF3Cl⁺_into_these_in_ωB97M-V_eV": 6.21}, {"dissociative attachment": "e⁻ + ZrF3Cl → ZrF3⁻ + Cl", "eV": {"ωB97M-V": 4.08, "PBE0-D3(BJ)": 4.14, "r²SCAN-D4": 4.29, "B2GP-PLYP-D3(BJ)": 4.08, "CCSD(T)": 3.96}, "agreement": "They agree on its sign, and span 0.33 eV (8% of ωB97M-V's).", "of_which_eV": {"zero-point": -0.07, "spin–orbit": -0.04}, "dissociation_energy_of_ZrF3Cl⁻_into_these_in_ωB97M-V_eV": 4.95}, {"dissociative attachment": "e⁻ + ZrF3Cl → ZrF3 + Cl⁻", "eV": {"ωB97M-V": 1.5, "PBE0-D3(BJ)": 1.52, "r²SCAN-D4": 1.55, "B2GP-PLYP-D3(BJ)": 1.59, "CCSD(T)": 1.56}, "agreement": "They agree on its sign, and span 0.09 eV (6% of ωB97M-V's).", "of_which_eV": {"zero-point": -0.06, "spin–orbit": 0.0}, "dissociation_energy_of_ZrF3Cl⁻_into_these_in_ωB97M-V_eV": 2.37}, {"ion pair": "e⁻ + ZrF3Cl → ZrF3⁺ + Cl⁻ + e⁻", "eV": {"ωB97M-V": 9.38, "PBE0-D3(BJ)": 9.44, "r²SCAN-D4": 9.4, "B2GP-PLYP-D3(BJ)": 9.52, "CCSD(T)": 9.49}, "agreement": "They agree on its sign, and span 0.14 eV (1% of ωB97M-V's).", "of_which_eV": {"zero-point": -0.03, "spin–orbit": 0.0}}]}], "notes": ["In ωB97M-V the lowest dissociative ionisation here is e⁻ + ZrF3Cl → ZrF3⁺ + Cl + 2 e⁻, at 12.97 eV. It's the lowest in the other methods too.", "In ωB97M-V the lowest dissociative attachment here is e⁻ + ZrF3Cl → ZrF3 + Cl⁻, at 1.50 eV. It's the lowest in the other methods too."]}, "structures": [{"species": "ZrF3Cl", "spin": "singlet", "in_ωB97X-D3(BJ)": {"parts": [{"part": "Zr", "count": 1, "Hirshfeld_charge_e": 0.96}, {"part": "F", "count": 3, "distances_Å": {"Zr–F": 1.893}, "Hirshfeld_charge_e": -0.26}, {"part": "Cl", "count": 1, "distances_Å": {"Zr–Cl": 2.339}, "Hirshfeld_charge_e": -0.19}], "angles_degrees": {"Cl–Zr–F": [110], "F–Zr–F": [109]}, "zero_point_energy_eV": 0.202, "harmonic_wavenumbers_cm⁻¹": "129 132 168 172 173 426 683 686 686", "atoms_Å": "Zr 0.000 0.000 0.000; F 1.391 -1.031 -0.765; F 0.591 1.789 0.174; F -0.402 -0.682 1.719; Cl -1.901 -0.085 -1.359"}}, {"species": "ZrF3Cl⁺", "spin": "doublet", "⟨S²⟩_in_ωB97M-V": 0.75, "starts_relaxed": {"by the learned potential": 22, "by DFT": 9}, "in_ωB97X-D3(BJ)": {"parts": [{"part": "Zr", "count": 1, "Hirshfeld_charge_e": 1.19, "Hirshfeld_spin": 0.03}, {"part": "F", "count": 3, "distances_Å": {"Zr–F": 1.855}, "Hirshfeld_charge_e": -0.2, "Hirshfeld_spin": 0.0}, {"part": "Cl", "count": 1, "distances_Å": {"Zr–Cl": 2.668}, "Hirshfeld_charge_e": 0.4, "Hirshfeld_spin": 0.96}], "angles_degrees": {"Cl–Zr–F": [97, 108, 109], "F–Zr–F": [113, 114]}, "zero_point_energy_eV": 0.188, "harmonic_wavenumbers_cm⁻¹": "46 50 108 169 173 250 734 749 751", "atoms_Å": "Zr 0.000 0.000 0.000; F 1.279 -1.046 -0.842; F 0.481 1.787 0.127; F -0.657 -0.723 1.579; Cl -2.265 -0.199 -1.396"}}, {"species": "ZrF3Cl⁻", "spin": "doublet", "⟨S²⟩_in_ωB97M-V": 0.75, "starts_relaxed": {"by the learned potential": 22, "by DFT": 9}, "in_ωB97X-D3(BJ)": {"parts": [{"part": "Zr", "count": 1, "Hirshfeld_charge_e": 0.46, "Hirshfeld_spin": 0.89}, {"part": "F", "count": 3, "distances_Å": {"Zr–F": 1.975}, "Hirshfeld_charge_e": -0.36, "Hirshfeld_spin": 0.02}, {"part": "Cl", "count": 1, "distances_Å": {"Zr–Cl": 2.476}, "Hirshfeld_charge_e": -0.39, "Hirshfeld_spin": 0.04}], "angles_degrees": {"Cl–Zr–F": [96, 144], "F–Zr–F": [96, 142]}, "zero_point_energy_eV": 0.164, "harmonic_wavenumbers_cm⁻¹": "82 118 122 152 190 311 539 559 565", "atoms_Å": "Zr 0.000 0.000 0.000; F 1.314 -0.757 -1.265; F 1.152 1.472 0.636; F -0.854 -0.362 1.743; Cl -1.993 -0.553 -1.361"}}], "run_times": ["ωB97X-D3(BJ) relaxations of a neutral species, with its vibrations, and its single points in four functionals and with spin–orbit coupling, and its ions at that structure, its Hartree–Fock orbitals and its dipole in small fields, in PySCF, 5 runs (1 to 5 atoms): 14 to 668 s each on 4 vCPUs (AMD EPYC).", "CCSD(T) in a quadruple-zeta basis, in PySCF, 17 runs (4 to 5 atoms): 46 to 2,800 s each on 16 vCPUs (AMD EPYC, Intel Xeon).", "search over the ions' shapes, conformers and spins, with the learned potential OrbMol-v2, 3 runs (4 to 5 atoms): 17 to 20 s each on 4 vCPUs (AMD EPYC, Intel Xeon).", "ωB97X-D3(BJ) relaxations of a cation, with its vibrations, and its single points in four functionals and with spin–orbit coupling, in PySCF, 5 runs (1 to 5 atoms): 10 to 536 s each on 4 vCPUs (AMD EPYC).", "ωB97X-D3(BJ) relaxations of an anion, with its vibrations, and its single points in four functionals and with spin–orbit coupling, in PySCF, 5 runs (1 to 5 atoms): 13 to 661 s each on 4 vCPUs (AMD EPYC).", "CCSD(T) in a quadruple-zeta basis, in PySCF, 6 runs (1 atoms): 6 to 10 s each on 4 vCPUs (AMD EPYC)."]}